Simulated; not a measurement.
{"material": "amorphous SiO₂/largely crystalline HfO₂ with an oxide layer of 50% In and 50% Sr", "family": "dipole layers between amorphous silica and largely crystalline hafnia", "design": {"dopant": "Sr", "codopant": "In", "share": 50}, "added_cations_1e14_per_cm2": {"In": 3.63, "Sr": 3.63}, "method": "Learned potentials made this structure. NEP89 quenched the two films, and PET-MAD relaxed them, and then, with every mass set to 25 u, melted the middle of the stack at 5000 K, held it at 3200 K for 4.5 ps, cooled it to 1400 K in 9 ps and then to 100 K, and relaxed it. r²SCAN at 500 eV (PAW, Γ point, dipole correction) then relaxed it for up to 12 steps, towards 0.12 eV/Å. Atoms tagged 0 stayed where the potentials put them, and those tagged 2 moved as one body. The undoped stacks' and crystalline oxides' values were calculated beforehand in the DFT code, with the same PAW files. A threshold shift is the vacuum step of a blank, which is the same stack with a layer of HfO₂, less this stack's.", "check_against_measurements": "This method missed its check: for six elements, differences between mean shifts were 0.32 V off, where 0.25 was allowed and predicting no change gives 0.44. That supports a large change's direction, and not its size. The other quantities are unchecked. No measured shift was compared for In. Measured with Sr alone, in other stacks: the most negative of five caps of unknown dose (Kirsch et al., Applied Physics Letters, 2008), whose shifts were 0.25 to 0.6 V in size (Sivasubramani et al., VLSI Symposium 2007).", "limits": "There is no silicon channel, gate metal or fixed charge, and the layer was put at the interface by hand. The potentials have no explicit long-range electrostatics. PET-MAD's energies favour large dipoles more than r²SCAN's do, so it probably exaggerates differences between layers. The slab's free faces can set its gap. The melt's height is fixed by an assumed volume for each oxide, which the added thickness mostly repeats.", "note": "This is one small glass. Its step scatters from glass to glass by 0.6 to 1.2 V, depending on the layer, so only the mean of many is a prediction. A state's shares are as the DFT code divides it among the atoms, and another division would give other shares.", "zero_of_the_shifts": "The blank only adds HfO₂ to HfO₂, which should shift nothing, yet its vacuum step lies 0.26 ± 0.05 V from that of the stack with no layer, for an unknown cause. So the zero of these shifts is unsure by about that much, and those from the blank were mostly more negative than the measured ones.", "threshold_shift_of_all_cells_V": {"mean": -0.814, "standard_error": 0.07, "cells": 127, "mean_from_the_stack_with_no_layer": -0.549}, "r2SCAN": {"vacuum_step_hafnia_less_silica_eV": -1.33, "slab_gap_eV": 3.303, "highest_filled_state_shares": {"O": 0.94, "Si": 0.0, "Hf": 0.06, "Sr": 0.0, "In": 0.0}, "lowest_empty_state_shares": {"O": 0.58, "Si": 0.03, "Hf": 0.03, "Sr": 0.03, "In": 0.32}, "threshold_shift_V": 0.228, "largest_force_left_eV_per_angstrom": 0.084, "dopants": {"In": {"effective_coordination_number": 4.11, "oxygen_bond_angstrom": 2.075, "share_of_its_oxygens_on_Si": 0.5, "share_of_its_oxygens_on_Hf": 0.43}, "Sr": {"effective_coordination_number": 5.68, "oxygen_bond_angstrom": 2.555, "share_of_its_oxygens_on_Si": 0.7, "share_of_its_oxygens_on_Hf": 0.52}}, "Si_O_Si_bridges": 40, "oxygens_on_one_Si": 17, "O_O_bonds": 0}, "structure_from_the_learned_potentials": {"cell_angstrom": [10.5, 10.5, 29.0], "elements": "O Si O Si O O Si Si O Si O Si O O O O Si O O O O Si Si O O O Si O O O O O Si O O O O Si O O O O Si O O Si Si Si O O O Si O O Si O O O O O O Si Si O O O O O Si Si Si Si O O O O O Hf O Hf O Hf O O O O Hf O O O Hf O O O Hf Hf O O O O O Hf O O O Hf O O O O O Hf Hf Hf Hf Hf Hf O O Hf O O O O Hf Hf O Hf O O Hf O Hf O O O O Hf Hf Hf O O O O Sr O O O O O O In O Sr In O In O O In Sr Sr", "tags": "110001111000001110101000011001101010100010010100000011001001111111111100121211121111221212211211111221221222122112122122212212122222111122121211111111111111111111", "positions_angstrom": [[5.849, 7.13, 15.773], [4.601, 3.61, 13.8], [5.775, 4.204, 5.559], [0.482, 7.724, 6.202], [7.397, 4.171, 7.569], [2.718, 3.749, 10.029], [5.857, 0.885, 10.211], [7.364, 7.298, 16.28], [7.581, 3.653, 16.126], [7.151, 4.893, 6.122], [1.87, 5.605, 8.438], [2.647, 4.184, 8.448], [4.549, 8.046, 6.46], [10.038, 4.964, 7.434], [6.605, 2.236, 9.572], [3.741, 3.728, 12.371], [6.513, 6.453, 9.762], [0.224, 9.252, 5.658], [7.566, 7.693, 9.767], [6.677, 8.81, 7.573], [5.618, 1.13, 11.8], [1.114, 0.074, 6.111], [10.056, 5.0, 5.803], [2.691, 8.866, 8.363], [0.391, 0.531, 7.479], [2.979, 6.103, 11.202], [2.64, 4.544, 11.466], [0.072, 7.45, 7.778], [1.223, 1.496, 5.329], [10.11, 5.842, 9.916], [2.846, 4.669, 17.179], [8.544, 4.627, 5.298], [3.298, 9.574, 9.736], [0.797, 4.043, 5.322], [8.727, 5.857, 12.199], [3.434, 2.932, 5.614], [6.866, 10.168, 9.87], [5.918, 7.465, 7.091], [4.088, 4.281, 7.713], [10.306, 6.548, 5.32], [4.086, 7.706, 12.95], [8.363, 1.619, 7.664], [0.286, 5.98, 8.458], [9.226, 3.522, 10.891], [2.669, 10.062, 6.164], [6.966, 4.482, 17.317], [9.507, 0.617, 8.286], [7.537, 9.067, 8.919], [5.611, 6.534, 8.384], [2.092, 7.518, 6.15], [8.942, 9.605, 8.391], [4.738, 3.371, 6.516], [8.578, 1.135, 11.918], [9.955, 1.26, 9.71], [7.131, 2.637, 8.054], [1.788, 3.089, 7.576], [7.478, 5.186, 10.014], [5.706, 2.26, 7.287], [6.842, 6.506, 6.154], [7.316, 3.868, 18.769], [0.546, 2.088, 12.057], [9.685, 1.959, 11.134], [4.139, 7.221, 11.416], [5.585, 6.442, 11.135], [1.19, 4.483, 12.193], [7.905, 1.167, 15.057], [4.368, 0.393, 9.607], [2.204, 9.935, 10.803], [0.64, 3.3, 13.267], [8.928, 5.092, 10.765], [1.808, 2.898, 5.938], [3.081, 8.616, 6.798], [10.495, 9.472, 18.345], [2.021, 8.981, 23.698], [10.306, 3.917, 17.208], [5.521, 8.979, 23.694], [5.518, 5.39, 20.076], [0.286, 4.168, 19.176], [1.493, 2.373, 18.873], [3.772, 2.582, 23.26], [4.329, 2.26, 14.666], [7.769, 2.024, 19.537], [8.923, 1.47, 17.8], [0.695, 5.273, 14.506], [3.774, 4.051, 21.869], [7.273, 4.05, 21.878], [4.071, 7.985, 19.828], [2.03, 6.538, 23.642], [0.397, 6.284, 18.255], [0.271, 4.054, 21.881], [7.27, 2.577, 23.264], [3.468, 1.004, 17.158], [4.382, 9.908, 19.481], [9.02, 6.537, 23.649], [3.372, 1.126, 19.158], [3.856, 4.61, 19.004], [4.478, 2.764, 19.231], [8.336, 7.091, 15.013], [2.077, 4.86, 19.995], [2.025, 3.73, 23.69], [7.275, 1.325, 21.678], [4.133, 6.082, 16.296], [3.779, 6.579, 21.684], [0.264, 1.328, 21.683], [8.833, 0.12, 20.096], [5.524, 5.168, 22.166], [0.269, 9.3, 21.884], [7.274, 6.578, 21.687], [2.148, 7.992, 19.978], [3.77, 9.299, 21.877], [9.019, 3.729, 23.698], [7.397, 6.209, 19.663], [9.354, 2.491, 15.98], [3.772, 7.83, 23.27], [2.426, 1.376, 15.474], [0.271, 7.833, 23.277], [9.021, 5.17, 22.174], [6.249, 7.989, 19.464], [5.522, 1.286, 23.63], [7.271, 7.83, 23.274], [3.77, 1.324, 21.678], [9.609, 2.67, 19.897], [7.273, 9.297, 21.88], [5.523, 6.535, 23.643], [0.291, 7.818, 19.464], [0.27, 2.582, 23.268], [8.735, 7.819, 19.701], [5.522, 10.413, 22.161], [0.273, 6.58, 21.692], [9.019, 8.981, 23.702], [2.02, 10.417, 22.167], [5.519, 3.727, 23.69], [7.601, 9.345, 18.933], [2.564, 7.165, 15.762], [9.134, 5.242, 20.085], [1.84, 0.132, 20.084], [2.019, 1.29, 23.634], [9.02, 10.417, 22.168], [0.149, 0.901, 19.287], [2.024, 5.17, 22.168], [5.366, 4.55, 17.226], [9.017, 1.286, 23.641], [0.478, 1.204, 15.951], [1.887, 2.771, 14.133], [5.862, 1.618, 16.519], [2.7, 10.35, 14.321], [4.06, 6.719, 18.284], [9.725, 3.186, 14.057], [4.256, 8.366, 10.314], [7.541, 6.073, 17.456], [0.373, 8.372, 13.971], [1.075, 5.542, 16.436], [6.608, 0.61, 18.73], [3.002, 1.168, 12.089], [9.977, 6.59, 13.634], [7.712, 8.707, 17.009], [7.177, 1.789, 13.163], [6.187, 3.607, 13.389], [4.395, 5.028, 14.556], [2.423, 8.331, 14.044], [9.701, 9.664, 15.74], [6.487, 6.064, 13.45]]}, "structure_after_r2SCAN": {"cell_angstrom": [10.5, 10.5, 29.0], "elements": "O Si O Si O O Si Si O Si O Si O O O O Si O O O O Si Si O O O Si O O O O O Si O O O O Si O O O O Si O O Si Si Si O O O Si O O Si O O O O O O Si Si O O O O O Si Si Si Si O O O O O Hf O Hf O Hf O O O O Hf O O O Hf O O O Hf Hf O O O O O Hf O O O Hf O O O O O Hf Hf Hf Hf Hf Hf O O Hf O O O O Hf Hf O Hf O O Hf O Hf O O O O Hf Hf Hf O O O O Sr O O O O O O In O Sr In O In O O In Sr Sr", "tags": "110001111000001110101000011001101010100010010100000011001001111111111100121211121111221212211211111221221222122112122122212212122222111122121211111111111111111111", "positions_angstrom": [[5.942, 7.363, 15.437], [4.633, 3.696, 13.632], [5.775, 4.204, 5.559], [0.482, 7.724, 6.202], [7.397, 4.171, 7.569], [2.723, 3.722, 9.995], [5.845, 0.878, 10.187], [7.467, 7.531, 15.934], [7.566, 3.89, 15.81], [7.151, 4.893, 6.122], [1.87, 5.605, 8.438], [2.647, 4.184, 8.448], [4.549, 8.046, 6.46], [10.038, 4.964, 7.434], [6.593, 2.226, 9.561], [3.714, 3.774, 12.257], [6.567, 6.425, 9.709], [0.224, 9.252, 5.658], [7.601, 7.68, 9.743], [6.677, 8.81, 7.573], [5.632, 1.128, 11.764], [1.114, 0.074, 6.111], [10.056, 5.0, 5.803], [2.691, 8.866, 8.363], [0.391, 0.531, 7.479], [3.073, 6.153, 11.065], [2.654, 4.622, 11.365], [0.072, 7.45, 7.778], [1.223, 1.496, 5.329], [10.12, 5.827, 9.902], [2.904, 4.96, 16.832], [8.544, 4.627, 5.298], [3.391, 9.474, 9.745], [0.797, 4.043, 5.322], [8.71, 5.775, 12.075], [3.434, 2.932, 5.614], [6.849, 10.158, 9.862], [5.918, 7.465, 7.091], [4.088, 4.281, 7.713], [10.306, 6.548, 5.32], [4.222, 7.803, 12.78], [8.363, 1.619, 7.664], [0.286, 5.98, 8.458], [9.183, 3.45, 10.768], [2.669, 10.062, 6.164], [6.989, 4.747, 17.011], [9.507, 0.617, 8.286], [7.537, 9.067, 8.919], [5.611, 6.534, 8.384], [2.092, 7.518, 6.15], [8.942, 9.605, 8.391], [4.738, 3.371, 6.516], [8.733, 1.063, 11.938], [10.022, 1.218, 9.706], [7.131, 2.637, 8.054], [1.788, 3.089, 7.576], [7.51, 5.14, 9.873], [5.706, 2.26, 7.287], [6.842, 6.506, 6.154], [7.314, 4.086, 18.439], [0.64, 2.258, 11.995], [9.784, 1.958, 11.13], [4.276, 7.221, 11.293], [5.675, 6.371, 11.087], [1.183, 4.66, 12.015], [7.9, 1.284, 14.893], [4.331, 0.385, 9.609], [2.434, 9.644, 11.007], [0.605, 3.631, 13.246], [8.924, 5.02, 10.661], [1.808, 2.898, 5.938], [3.081, 8.616, 6.798], [10.348, 9.689, 18.045], [2.078, 9.274, 23.344], [10.324, 4.133, 16.908], [5.578, 9.272, 23.34], [5.549, 5.784, 19.711], [0.327, 4.461, 18.862], [1.559, 2.674, 18.551], [3.829, 2.874, 22.906], [4.312, 2.361, 14.485], [7.787, 2.294, 19.272], [8.86, 1.648, 17.519], [0.458, 5.241, 14.219], [3.831, 4.344, 21.516], [7.331, 4.343, 21.525], [4.175, 8.274, 19.44], [2.087, 6.831, 23.289], [0.441, 6.554, 17.868], [0.328, 4.347, 21.528], [7.328, 2.87, 22.911], [3.48, 1.195, 16.92], [4.416, 10.204, 19.165], [9.078, 6.83, 23.296], [3.408, 1.426, 18.9], [3.926, 4.925, 18.635], [4.535, 3.076, 18.869], [8.449, 7.266, 14.677], [2.136, 5.17, 19.647], [2.082, 4.023, 23.336], [7.333, 1.618, 21.325], [4.146, 6.407, 15.907], [3.837, 6.872, 21.33], [0.321, 1.621, 21.33], [8.944, 0.456, 19.787], [5.581, 5.461, 21.813], [0.326, 9.592, 21.531], [7.332, 6.87, 21.334], [2.238, 8.285, 19.581], [3.827, 9.592, 21.524], [9.077, 4.021, 23.344], [7.447, 6.608, 19.304], [9.325, 2.683, 15.772], [3.83, 8.123, 22.917], [2.386, 1.553, 15.289], [0.328, 8.126, 22.924], [9.079, 5.462, 21.82], [6.406, 8.352, 18.928], [5.58, 1.578, 23.276], [7.329, 8.122, 22.92], [3.828, 1.617, 21.325], [9.658, 2.943, 19.514], [7.331, 9.59, 21.526], [5.58, 6.828, 23.29], [0.362, 8.038, 19.145], [0.327, 2.874, 22.914], [8.819, 8.14, 19.495], [5.58, 10.706, 21.807], [0.331, 6.873, 21.339], [9.077, 9.273, 23.348], [2.077, 10.709, 21.813], [5.576, 4.02, 23.337], [7.919, 9.681, 18.482], [2.493, 7.293, 15.21], [9.179, 5.55, 19.719], [1.846, 0.396, 19.713], [2.077, 1.582, 23.281], [9.077, 10.71, 21.814], [0.189, 1.198, 18.86], [2.082, 5.463, 21.814], [5.402, 4.931, 16.931], [9.075, 1.579, 23.287], [0.45, 1.361, 15.843], [1.835, 3.083, 14.14], [5.875, 1.752, 16.339], [2.538, 10.556, 14.068], [4.075, 7.081, 17.854], [9.626, 3.208, 13.81], [4.463, 8.302, 10.122], [7.65, 6.315, 17.111], [0.388, 8.531, 13.395], [1.117, 5.71, 16.074], [6.675, 0.814, 18.528], [2.974, 1.306, 11.886], [10.03, 6.75, 13.258], [7.872, 8.96, 16.567], [7.247, 1.888, 12.994], [6.195, 3.647, 13.156], [4.477, 5.147, 14.32], [2.429, 8.593, 13.46], [9.679, 9.909, 15.07], [6.628, 6.021, 13.35]]}, "run_times": ["melt and quench of 2 cells with the learned potential PET-MAD, 64 runs (162 atoms): 3,182 to 5,678 s each on 4 vCPUs (AMD EPYC, Intel Xeon).", "r²SCAN relaxation, 128 runs (162 atoms): 132 to 921 s each on 16 vCPUs (AMD EPYC, Intel Xeon).", "HSE06 single point, 4 runs (162 atoms): 503 to 770 s each on 16 vCPUs (AMD EPYC)."]}